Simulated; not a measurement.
{"formula": "MgHg4Se5", "space_group": "P3m1", "property": "orbital make-up of the electronic states", "method": {"name": "r²SCAN+rVV10, with Löwdin's projections of the states", "program": "our DFT code", "known_error": "In our tests on 61 crystals, our DFT code and VASP agreed within 0.05 eV on a centre and 1 point on a share nine times in ten, but another choice of orbitals often changes a share by 10 to 60% of itself, and typically moves a centre by 0.1 eV, or by 0.3 for an early metal's d and 0.7 for a metal's p."}, "notes": ["Our DFT code projects the states on free atoms' orbitals, made orthogonal by Löwdin's method, and our own script averages over energy, so counts and shares are approximate.", "A shell's centre is the mean energy of the middle 80% of its filled states, over all its element's atoms, and its marks are the means around their 10% and 90% points. Its count includes its share of the bonds, so a formally empty shell has one too.", "Energies are from the Fermi level, and states are counted down to −17 eV. A shell may have gaps between its marks, so its centre is a mean and needn't be a level. Weight in a distant band can pull a mark far out, and the centre too.", "Densities of states are of both spins, and are converged to about 5%, except beside narrow peaks and in dips. Those at the Fermi level are averaged over about 0.1 eV, so beside a steep edge they take in its tail.", "The rest of the states lies in shells that aren't named, such as most elements' outer s, or in no orbital, as between the atoms. Most metals' empty p shells aren't projected on, so their neighbours' counts and shares take in part of that weight.", "These states are calculated without spin–orbit coupling, which would split Hg 5d and Se 4p."], "caution": "The crystal's structure or ground state is in some doubt; see the notes after the results.", "values": {"filled_shells": {"Hg 5d": {"electrons_per_atom": 10.0, "centre_eV": -6.67, "lower_mark_eV": -7.1, "upper_mark_eV": -5.4}, "Se 4p": {"electrons_per_atom": 5.1, "centre_eV": -2.54, "lower_mark_eV": -6.1, "upper_mark_eV": -0.9}}, "states_at_the_fermi_level_per_eV_per_atom": 0.006, "mean_states_per_eV_per_atom_in_ranges_from_the_fermi_level": {"−1.5 to 0 eV": 0.55, "−0.3 to 0 eV": 0.084, "0 to 0.3 eV": 0.002, "0 to 1.5 eV": 0.021}, "shares_at_the_fermi_level_percent": {"Se 4p": 86, "Hg 5d": 13, "the rest": 2}, "states_at_the_fermi_level_per_eV_per_atom_of_its_element": {"Hg 5d": 0.002, "Se 4p": 0.009}}, "structure": {"cell": {"a": 4.318, "c": 35.222}, "sites": [["Mg", "1a", 0, 0, 0], ["Mg", "1a", 0, 0, 0.1955], ["Hg", "1a", 0, 0, 0.3935], ["Hg", "1a", 0, 0, 0.5964], ["Hg", "1a", 0, 0, 0.7994], ["Hg", "1b", "1/3", "2/3", 0.0958], ["Hg", "1b", "1/3", "2/3", 0.2916], ["Hg", "1b", "1/3", "2/3", 0.4949], ["Hg", "1b", "1/3", "2/3", 0.6979], ["Hg", "1b", "1/3", "2/3", 0.9006], ["Se", "1a", 0, 0, 0.1222], ["Se", "1a", 0, 0, 0.3178], ["Se", "1a", 0, 0, 0.5208], ["Se", "1a", 0, 0, 0.7237], ["Se", "1a", 0, 0, 0.9266], ["Se", "1b", "1/3", "2/3", 0.0201], ["Se", "1b", "1/3", "2/3", 0.2157], ["Se", "1b", "1/3", "2/3", 0.4193], ["Se", "1b", "1/3", "2/3", 0.6223], ["Se", "1b", "1/3", "2/3", 0.8251]], "relaxed_in": "r²SCAN+rVV10", "starting_structure": "a calculated one from the Alexandria database"}, "ground_state": {"method": "r²SCAN+rVV10", "program": "our DFT code", "energy_above_hull_meV_per_atom": 33, "magnetic_order": "none"}, "notes_on_the_results": {"notes": ["Within 1.5 eV of the Fermi level the density of states, per eV and atom and averaged over about 0.1 eV, is highest (1.19) at −1.40 eV. It stays above half of that from −2.68 to −0.88 eV, which reaches beyond those 1.5 eV. Within 1.5 eV of the Fermi level it is lowest (0.002) at +0.15 eV.", "The remaining notes are on the crystal's structure and ground state.", "The ground state's bands, in r²SCAN+rVV10, touch or overlap only slightly, and that functional can close a real gap."]}, "run_times": {"this_property": ["Our DFT code, r²SCAN+rVV10 single point with density of states (20 atoms, 300 k-points, 972-point k-mesh for the density of states): 2.9 min on 16 vCPUs (AMD EPYC)."]}}